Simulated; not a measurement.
{"step": "RuCl2(CO)3* + Si* → RuCl(CO)3* + SiCl*", "face": "CsCl-type RuSi(110)", "about": "Part of a network of reactions for the thermal atomic layer deposition of RuSi on itself. The slab was cut from the crystal at rev-vdW-DF2's lattice (a = 2.931 Å), and is 6.3 Å thick, with its lowest 50% of atoms held and Ru and Si outermost. In rev-vdW-DF2 it had the lowest surface energy of 8 endings of 5 low-index faces that aren't polar, each in its smallest cell, at chemical potentials midway between those of the film's equilibria with its two neighbouring solids. In rev-vdW-DF2's tests of this slab with Cl, CO and an adatom, a finer k-mesh than the energies' moved an energy of adsorption by up to 0.03 eV (1.5%), a wider cell (where the site was the same) by 0.02 eV (1.1%), and more held layers by 0.04 eV (2.2%), where the percentages are of those energies' mean size. The film is taken to be this form of the crystal, though it may grow in another, or be amorphous.", "method": "Plane-wave PAW DFT in our DFT code. rev-vdW-DF2 made the structures and vibrations, from starts that learned potentials proposed, and r²SCAN+rVV10, optB88-vdW and RPBE are single points on those structures. optB88-vdW is close kin to rev-vdW-DF2, so their agreement shows little, and RPBE has no dispersion, so it binds large fragments too weakly. A star marks what is adsorbed. Each fragment is alone in its cell on a clean face, where a film that grows is crowded and rough. Energies are electronic, with no zero-point energy unless they say so. The slab is Ru56Si56, with its lowest 56 atoms held, in a cell of 1.70 nm² by 25 Å, with a dipole correction. Its k-mesh is 2×2 shifted for structures and 3×3 for energies, which are extrapolated from a Gaussian smearing of 0.2 eV. Each energy had a search for lower electronic states. rev-vdW-DF2's also tested for a magnet, and the other methods have spin only where it found one. Wavenumbers are with the slab held still, so by the reduced mass the stretch of a bond to one of its atoms is too low, by up to about half where that atom is much the lighter. Reactants and products are each at their lowest found, and apart, from runs that aren't among those timed here. For a metal complex that any cycle doses, a whole silane, H2, O2, O3 and N2O, that is only among the forms in which it lands from the gas. Atoms count as bonded within 1.22 times the sum of their covalent radii plus 0.1 Å, and hollows of different stacking aren't told apart.", "search": "The learned potential PET-MAD began 18 scans and 40 guesses with the bonds half made, and refined the lowest, which it also tried at 24 other places. Another learned potential climbed from 32 copies of the lowest tops. DFT tried 4 of the lowest paths, and a lower one may exist. Moves between sites and conformers are taken to be faster than the step. One calculator jumped between all these structures, which is the likely cause of any warning on its trajectory's energy.", "known_errors": ["Against 15 barriers of small molecules on Ru, Rh, Ir and NiAl, derived from measurements (three are those of functionals that match molecular beams, one of them RPBE), the mean absolute error was 0.41 eV (46% of the mean size) in rev-vdW-DF2, 0.50 (55%) in r²SCAN+rVV10, 0.35 (39%) in optB88-vdW and 0.16 (18%) in RPBE. On average rev-vdW-DF2 put the 7 from the gas 0.56 eV (77%) too low, the 5 splittings on the surface 0.29 eV (31%) too low and the 3 recombinations 0.28 eV (22%) too high. In rev-vdW-DF2, 29 differences between them of over 0.2 eV (0.87 on average) were 58% off, and 86% had the right sign. So rev-vdW-DF2 missed our pass mark (0.2 eV and 25%, with differences under 50% off and 85% right in sign). RPBE met it. Trends between faces are barely tested. No measured case had a halogen, a precursor or a large ligand, or was on Mo or a silicide.", "In all 26 whole reactions that were checked against tabulated enthalpies (of metal halides, carbonyls and RuO₄), all four methods put the way from the gaseous precursor to the film too far uphill, by a mean 1.6 to 1.9 eV a molecule (47% to 57% of the mean size). Their spread doesn't show this error, and how it's shared among the steps is unknown.", "A random 162 steps were searched again on PET-MAD alone, about three times as hard and from another seed. In rev-vdW-DF2 its top was over 0.1 eV lower (about 14% of a typical barrier) in 24, and that much higher in 11. Only 10 of the lower ones were converged saddles that lead to the products, and those were at most 0.5 eV lower.", "As a test of the program alone, VASP made r²SCAN+rVV10 single points on the same structures for 1099 steps of smaller fragments without spin. Its barriers differed from our DFT code's by a mean 0.004 eV (0.6% of their mean size), and by at most 0.03."], "outcome": "The top is a saddle that was converged on DFT's forces, with a negative curvature along its mode. DFT relaxations from its two sides gave the structures before and after it. Those could stop at 0.05 eV/Å, so either may be a shelf and no true minimum.", "top_above_the_reactants_eV": {"rev-vdW-DF2": 0.4, "r²SCAN+rVV10": 0.46, "optB88-vdW": 0.37, "RPBE": 0.41, "range": "0.09 eV, 22% of their mean size (0.09 eV without RPBE)"}, "reaction_energy_eV": {"rev-vdW-DF2": -0.87, "r²SCAN+rVV10": -1.03, "optB88-vdW": -0.86, "RPBE": -1.24, "range": "0.38 eV, 38% of their mean size (0.17 eV without RPBE)", "signs": "agree"}, "rates": {"about": "By transition-state theory, at kT/h over the highest in free energy of the top and the two sides, with no tunnelling, diffusion or count of equivalent paths. Where two fragments meet, a constant is per site, and is to be multiplied by both coverages. The adsorbate's atoms vibrate harmonically on a rigid slab, with imaginary modes and those under 50 cm⁻¹ raised to that, which understates the entropy of what is loosely bound.", "°C": [200, 300, 400], "forward": {"rev-vdW-DF2_zero_point_change_to_the_top_eV": -0.02, "rev-vdW-DF2_prefactor_over_the_top_at_300_°C_per_s": "4.1e+12", "log10_rate_constant_per_s": {"rev-vdW-DF2": [8.5, 9.2, 9.7], "r²SCAN+rVV10": [7.8, 8.7, 9.3], "optB88-vdW": [8.9, 9.5, 10.0], "RPBE": [8.5, 9.2, 9.7], "range": [1.1, 0.8, 0.7], "range_without_RPBE": [1.1, 0.8, 0.7]}}, "backward": {"rev-vdW-DF2_zero_point_change_to_the_top_eV": -0.03, "rev-vdW-DF2_prefactor_over_the_top_at_300_°C_per_s": "4.1e+12", "log10_rate_constant_per_s": {"rev-vdW-DF2": [-0.6, 1.8, 3.4], "r²SCAN+rVV10": [-3.0, -0.2, 1.7], "optB88-vdW": [-0.1, 2.2, 3.7], "RPBE": [-4.6, -1.6, 0.5], "range": [4.5, 3.8, 3.2], "range_without_RPBE": [2.9, 2.4, 2.0]}}}, "in_rev-vdW-DF2": {"apart": {"RuCl2(CO)3*": "Ru to 2 Ru and 1 Si; C to 1 Ru (×2); Cl to 1 Ru (×2)", "Si*": "Si to 2 Ru and 2 Si", "RuCl(CO)3*": "Ru to 2 Ru and 1 Si; C to 1 Ru (×2); Cl to 1 Ru", "SiCl*": "Si to 2 Ru and 2 Si"}, "along_the_path": {"before": {"eV_against_the_top_on_the_structures_mesh": -0.13, "parting_Ru1–Cl9_Å": 2.55, "forming_Cl9–Si10_Å": 3.27, "bonded": "Ru to 2 Ru and 1 Si; C to 1 Ru (×2); Cl to 1 Ru (×2); Si to 2 Ru and 2 Si"}, "top": {"eV_against_the_top_on_the_structures_mesh": 0.0, "parting_Ru1–Cl9_Å": 2.79, "forming_Cl9–Si10_Å": 2.49, "bonded": "Ru to 2 Ru and 1 Si; C to 1 Ru (×2); Cl to 1 Ru (×2); Si to 1 Ru and 2 Si"}, "after": {"eV_against_the_top_on_the_structures_mesh": -0.32, "parting_Ru1–Cl9_Å": 3.77, "forming_Cl9–Si10_Å": 2.22, "bonded": "Ru to 2 Ru and 1 Si; C to 1 Ru (×2); Cl to 1 Ru (×2); Si to 2 Ru and 1 Si"}}, "at_the_top": {"bonds_to_the_slab_Å": {"Ru1–Si(s)": [2.46], "Ru1–Ru(s)": [2.93, 2.97], "C4–Ru(s)": [2.12], "C6–Ru(s)": [2.24], "Cl8–Ru(s)": [2.55], "Cl9–Ru(s)": [2.54], "Si10–Ru(s)": [2.38], "Si10–Si(s)": [2.5, 2.88]}, "own_bonds_Å": {"Ru1–C2": 1.95, "C2–O3": 1.15, "Ru1–C4": 1.99, "C4–O5": 1.18, "Ru1–C6": 1.97, "C6–O7": 1.18, "Ru1–Cl8": 2.54, "Ru1–Cl9": 2.79, "Cl9–Si10": 2.49}, "bader_charge_e": -0.63, "bader_charges_e": {"Ru1": 0.61, "C2": 1.0, "O3": -1.08, "C4": 0.76, "O5": -1.1, "C6": 0.78, "O7": -1.1, "Cl8": -0.48, "Cl9": -0.53, "Si10": 0.52}, "work_function_eV": {"clean": 5.13, "with_it": 5.42}, "d_band_centre_of_the_bonded_atoms_when_clean_eV": -1.32, "largest_move_of_a_slab_atom_Å": 0.18, "wavenumbers_cm-1": "46i 49 52 55 71 75 98 107 119 134 137 157 181 189 199 219 228 271 325 366 396 402 424 441 455 498 557 1768 1806 2029", "structure_Å": "Ru1 0.00 0.00 2.16; C2 -0.03 0.01 4.11; O3 -0.06 0.04 5.25; C4 0.34 1.96 2.08; O5 0.49 2.84 2.86; C6 -1.94 0.30 2.18; O7 -2.90 0.44 2.86; Cl8 2.46 -0.62 2.23; Cl9 -0.02 -2.78 2.35; Si10 -2.31 -3.68 1.91; Si(s) 0.48 -0.71 -0.14; Ru(s) 0.44 1.90 -0.03; Ru(s) -1.97 0.27 -0.05; Ru(s) 2.90 -1.52 -0.11; Ru(s) 0.46 -3.25 -0.10; Si(s) -4.40 -4.07 -0.04; Si(s) -2.04 -2.27 -0.14; Ru(s) -1.96 -4.93 -0.08"}}, "notes": ["Whatever has over nine atoms other than H is in a wider cell than the rest. Each energy is taken against its own cell's clean slab."], "run_times": ["a search for a fragment's poses with the learned potential PET-MAD (121 atoms): 1,735 s on 16 vCPUs (AMD EPYC).", "a search for a step's saddles with the learned potential PET-MAD (122 atoms): 2,947 s on 16 vCPUs (AMD EPYC).", "rev-vdW-DF2 search for a saddle and its ends in our DFT code, with the learned potential PET-MAD choosing the steps, 2 runs (122 atoms): 1,122 to 3,362 s each on 16 vCPUs (AMD EPYC).", "rev-vdW-DF2 relaxation of a slab in our DFT code (112 atoms): 51 s on 16 vCPUs (AMD EPYC).", "rev-vdW-DF2 single point on a slab in our DFT code, with a search for lower electronic states, 3 runs (112 to 122 atoms): 32 to 548 s each on 16 vCPUs (AMD EPYC).", "r²SCAN+rVV10 single point on a slab in our DFT code, with a search for lower electronic states, 2 runs (112 to 122 atoms): 232 to 321 s each on 16 vCPUs (AMD EPYC).", "optB88-vdW single point on a slab in our DFT code, with a search for lower electronic states, 2 runs (112 to 122 atoms): 64 to 135 s each on 16 vCPUs (AMD EPYC).", "RPBE single point on a slab in our DFT code, with a search for lower electronic states, 2 runs (112 to 122 atoms): 51 to 90 s each on 16 vCPUs (AMD EPYC).", "searches for saddles and their ends with a learned potential, and not DFT (122 atoms): 24 s on one shared H100.", "rev-vdW-DF2 force constants of an adsorbate by finite differences in our DFT code, 2 runs (122 atoms): 1,204 to 1,339 s each on 16 vCPUs (AMD EPYC)."]}